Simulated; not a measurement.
{"material": "amorphous Fe₈₃P₁₀C₇", "nominal_atomic_percent": {"C": 7.0, "Fe": 83.0, "P": 10.0}, "how_its_cells_were_made": "The learned potential PET-OMat-S 1.0 cooled 4 melts of about 100 atoms (starting temperature 2400 to 2700 K) at 66 to 73 K/ps, with its pressure corrected to DFT's, to 45% of their starting temperature, and then to 300 K in a few ps. VASP, in r²SCAN at one k-point, with collinear spin from a ferromagnetic start, then relaxed each glass's atoms and volume at 0 K. So fast a quench leaves more disorder than a real glass has, and the composition may really crystallise or unmix.", "cell": "Number 2 of 4. One cell's values scatter about the glass's.", "atoms_in_the_cell": {"C": 7, "Fe": 83, "P": 10}, "structure": {"method": "A learned potential's quench, relaxed in r²SCAN by VASP.", "cubic_cell_side_angstrom": 10.49, "positions_angstrom": {"C": [[0.72, 9.22, 10.36], [4.73, 4.23, 7.83], [4.08, 2.76, 4.48], [1.8, 5.47, 5.89], [6.26, 9.77, 1.86], [9.2, 5.91, 4.81], [8.48, 8.17, 0.44]], "Fe": [[1.02, 8.5, 4.02], [5.55, 9.75, 5.8], [1.46, 8.44, 8.63], [4.08, 7.88, 7.1], [9.84, 7.75, 5.57], [8.58, 6.34, 1.27], [7.55, 1.12, 1.21], [1.4, 2.75, 0.14], [9.38, 9.66, 9.87], [6.8, 0.28, 3.63], [0.64, 6.49, 1.94], [2.68, 4.11, 4.63], [8.31, 9.24, 7.23], [8.07, 9.11, 2.12], [6.46, 7.5, 1.36], [7.35, 1.05, 9.03], [1.03, 5.76, 8.4], [1.27, 4.16, 2.24], [2.82, 7.63, 2.59], [4.39, 0.78, 4.28], [6.47, 3.29, 7.89], [1.45, 3.62, 6.64], [3.13, 9.23, 4.98], [1.69, 7.44, 6.43], [10.33, 7.24, 10.2], [4.57, 9.1, 0.69], [5.09, 8.96, 3.29], [2.0, 0.12, 9.49], [10.05, 4.59, 0.34], [8.65, 2.0, 3.92], [7.39, 8.54, 4.82], [7.99, 6.52, 6.39], [3.07, 10.08, 7.22], [8.22, 3.94, 5.69], [2.23, 8.09, 0.41], [0.7, 9.78, 6.38], [5.99, 2.76, 0.16], [9.25, 9.92, 4.53], [2.75, 10.06, 2.56], [5.17, 4.69, 4.57], [4.14, 3.1, 6.42], [4.99, 0.76, 1.66], [8.76, 5.19, 8.34], [9.92, 7.51, 7.86], [7.81, 7.47, 9.16], [4.61, 0.97, 9.64], [4.75, 4.76, 9.66], [9.4, 4.73, 3.11], [9.71, 1.74, 10.03], [6.19, 2.4, 5.16], [10.14, 2.44, 1.96], [6.93, 9.54, 10.44], [3.7, 3.42, 0.91], [0.46, 3.11, 4.29], [6.01, 5.74, 7.64], [4.25, 6.47, 0.85], [5.31, 1.17, 7.18], [3.19, 6.64, 4.73], [9.03, 2.79, 7.67], [3.36, 5.15, 2.62], [0.85, 0.42, 1.05], [7.01, 5.33, 10.13], [7.3, 6.06, 3.88], [2.68, 2.19, 2.94], [2.36, 1.48, 5.48], [0.96, 1.61, 7.95], [3.18, 6.59, 8.95], [10.26, 5.32, 6.37], [0.79, 0.57, 3.83], [2.09, 5.39, 0.25], [5.23, 2.81, 2.82], [0.83, 5.9, 4.21], [7.99, 3.58, 1.48], [5.74, 9.69, 8.38], [2.81, 3.81, 8.72], [5.92, 4.92, 1.82], [7.63, 0.92, 6.29], [9.22, 7.37, 3.39], [0.02, 8.81, 1.8], [5.44, 7.41, 9.43], [5.49, 7.05, 5.35], [10.13, 1.58, 5.86], [3.53, 5.43, 6.82]], "P": [[3.16, 1.72, 7.86], [9.47, 0.53, 7.92], [8.01, 3.3, 9.69], [5.03, 6.65, 3.14], [9.42, 0.35, 2.41], [2.97, 1.19, 0.82], [6.45, 7.97, 7.18], [0.34, 3.67, 8.73], [7.18, 3.79, 3.57], [3.66, 8.93, 9.15]]}}, "density": {"method": "The volume that VASP's r²SCAN gave after the learned potential's quench.", "known_error": "Against 31 measured amorphous metals it was 3% high on average, and its root-mean-square error in a change was 9%.", "g_per_cm3": 7.23}}